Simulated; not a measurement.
{"formula": "Ti3GeO8", "space_group": "C222", "property": "infrared spectrum", "method": {"name": "r²SCAN, from the harmonic vibrations at Γ and the Born charges", "program": "dft", "known_error": "In our tests of r²SCAN on 200 measured infrared and Raman lines of 41 crystals, half of the frequencies were within 1.6% and nine in ten within 7%, soft ones worst, but no intensity was compared with a measurement."}, "notes": ["By symmetry, the optical modes are 6A, seen in Raman spectra alone; and 9B1 + 8B2 + 10B3, seen in both Raman and infrared spectra.", "Only a few kinds of bond are examined in naming a mode's motion, so it may also stretch others.", "The lines are at their harmonic, transverse frequencies. Stability away from Γ wasn't calculated. Intensities are areas, averaged over directions and for a mole of the formula as it's written. A relative one has the largest as 100, and is null where symmetry forbids the line. Brackets give the direction of the field that is absorbed. Only the main shares of the kinetic energy are given.", "The remaining notes are on the crystal's structure and ground state.", "The gap in r²SCAN is typically 20 to 30% too narrow, by our tests."], "caution": "Some of these results are doubtful; see the notes after them.", "values": {"infrared_active_lines": 27, "strongest_line_cm-1": 289, "its_intensity_km_per_mol": 3562, "total_intensity_km_per_mol": 21172, "highest_polar_longitudinal_frequency_cm-1": 851, "lines": [{"frequency_cm-1": 126, "symmetry": "B2 (∥ b)", "relative_intensity": 0, "raman_active": true, "kinetic_energy": "O 92%"}, {"frequency_cm-1": 126, "symmetry": "B3 (∥ a)", "relative_intensity": 0, "raman_active": true, "kinetic_energy": "O 93%"}, {"frequency_cm-1": 170, "symmetry": "B3 (∥ a)", "relative_intensity": 3, "raman_active": true, "kinetic_energy": "Ti 88%"}, {"frequency_cm-1": 176, "symmetry": "B1 (∥ c)", "relative_intensity": 0, "raman_active": true, "kinetic_energy": "Ti 63%, Ge 26%"}, {"frequency_cm-1": 189, "symmetry": "B3 (∥ a)", "relative_intensity": 18, "raman_active": true, "kinetic_energy": "Ti 53%, Ge 25%, O 22%"}, {"frequency_cm-1": 210, "symmetry": "B2 (∥ b)", "relative_intensity": 4, "raman_active": true, "kinetic_energy": "Ti 59%, Ge 30%"}, {"frequency_cm-1": 220, "symmetry": "B1 (∥ c)", "relative_intensity": 0, "raman_active": true, "kinetic_energy": "O 90%"}, {"frequency_cm-1": 222, "symmetry": "B3 (∥ a)", "relative_intensity": 3, "raman_active": true, "kinetic_energy": "O 86%"}, {"frequency_cm-1": 289, "symmetry": "B1 (∥ c)", "relative_intensity": 100, "raman_active": true, "kinetic_energy": "O 69%, Ti 26%"}, {"frequency_cm-1": 299, "symmetry": "B3 (∥ a)", "relative_intensity": 85, "raman_active": true, "kinetic_energy": "O 65%, Ti 20%"}, {"frequency_cm-1": 337, "symmetry": "B1 (∥ c)", "relative_intensity": 0, "raman_active": true, "kinetic_energy": "Ti 40%, O 31%, Ge 29%"}, {"frequency_cm-1": 345, "symmetry": "B3 (∥ a)", "relative_intensity": 0, "raman_active": true, "kinetic_energy": "O 75%, Ti 18%"}, {"frequency_cm-1": 349, "symmetry": "B2 (∥ b)", "relative_intensity": 48, "raman_active": true, "kinetic_energy": "O 71%, Ti 16%", "motion": "stretches Ti–O"}, {"frequency_cm-1": 370, "symmetry": "B1 (∥ c)", "relative_intensity": 1, "raman_active": true, "kinetic_energy": "O 86%"}, {"frequency_cm-1": 381, "symmetry": "A", "relative_intensity": null, "raman_active": true, "kinetic_energy": "Ti 58%, O 42%"}, {"frequency_cm-1": 389, "symmetry": "B2 (∥ b)", "relative_intensity": 95, "raman_active": true, "kinetic_energy": "O 68%, Ti 29%", "motion": "stretches Ti–O"}, {"frequency_cm-1": 392, "symmetry": "A", "relative_intensity": null, "raman_active": true, "kinetic_energy": "O 93%"}, {"frequency_cm-1": 397, "symmetry": "B2 (∥ b)", "relative_intensity": 0, "raman_active": true, "kinetic_energy": "Ti 71%, Ge 22%"}, {"frequency_cm-1": 447, "symmetry": "B1 (∥ c)", "relative_intensity": 43, "raman_active": true, "kinetic_energy": "O 89%", "motion": "stretches Ti–O"}, {"frequency_cm-1": 453, "symmetry": "B3 (∥ a)", "relative_intensity": 54, "raman_active": true, "kinetic_energy": "O 58%, Ti 27%, Ge 16%"}, {"frequency_cm-1": 466, "symmetry": "A", "relative_intensity": null, "raman_active": true, "kinetic_energy": "O 68%, Ti 32%"}, {"frequency_cm-1": 505, "symmetry": "B1 (∥ c)", "relative_intensity": 74, "raman_active": true, "kinetic_energy": "O 90%", "motion": "stretches Ti–O"}, {"frequency_cm-1": 506, "symmetry": "B2 (∥ b)", "relative_intensity": 0, "raman_active": true, "kinetic_energy": "Ti 72%, O 20%"}, {"frequency_cm-1": 517, "symmetry": "A", "relative_intensity": null, "raman_active": true, "kinetic_energy": "O 99%", "motion": "stretches Ti–O"}, {"frequency_cm-1": 521, "symmetry": "B3 (∥ a)", "relative_intensity": 57, "raman_active": true, "kinetic_energy": "O 64%, Ti 33%", "motion": "stretches Ti–O"}, {"frequency_cm-1": 527, "symmetry": "B2 (∥ b)", "relative_intensity": 5, "raman_active": true, "kinetic_energy": "O 96%"}, {"frequency_cm-1": 565, "symmetry": "A", "relative_intensity": null, "raman_active": true, "kinetic_energy": "O 100%"}, {"frequency_cm-1": 611, "symmetry": "B3 (∥ a)", "relative_intensity": 0, "raman_active": true, "kinetic_energy": "O 95%", "motion": "stretches Ti–O"}, {"frequency_cm-1": 645, "symmetry": "B2 (∥ b)", "relative_intensity": 0, "raman_active": true, "kinetic_energy": "O 98%", "motion": "stretches Ge–O and Ti–O"}, {"frequency_cm-1": 703, "symmetry": "B1 (∥ c)", "relative_intensity": 0, "raman_active": true, "kinetic_energy": "O 99%", "motion": "stretches Ti–O"}, {"frequency_cm-1": 711, "symmetry": "B3 (∥ a)", "relative_intensity": 0, "raman_active": true, "kinetic_energy": "O 98%", "motion": "stretches Ti–O"}, {"frequency_cm-1": 816, "symmetry": "A", "relative_intensity": null, "raman_active": true, "kinetic_energy": "O 98%", "motion": "stretches Ti–O and Ge–O"}, {"frequency_cm-1": 827, "symmetry": "B1 (∥ c)", "relative_intensity": 0, "raman_active": true, "kinetic_energy": "O 99%", "motion": "stretches Ti–O"}]}, "structure": {"cell": {"a": 5.296, "b": 9.565, "c": 5.297}, "sites": [["Ti", "2a", 0, 0, 0], ["Ti", "4k", 0.25, 0.25, 0.7498], ["Ge", "2c", 0.5, 0, 0.5], ["O", "4g", 0, 0.2047, 0], ["O", "4h", 0, 0.301, 0.5], ["O", "8l", 0.2472, 0.4593, 0.7456]], "relaxed_in": "r²SCAN", "starting_structure": "a calculated one from the Alexandria database"}, "ground_state": {"method": "r²SCAN", "program": "dft", "energy_above_hull_meV_per_atom": 30, "magnetic_order": "none"}, "notes_on_the_results": {"notes": ["The second strongest line, at 389 cm⁻¹, is 95% as strong as the strongest, so a small error could make them change places.", "The Born charges, as means over directions and each element's atoms, are 5.75 for Ti, 4.77 for Ge and −2.75 for O. A line's dipole needn't follow from the mean Born charges, since their principal values run from −5.18 to −1.00 for O."]}, "run_times": {"this_property": ["r²SCAN DFPT Γ-point phonons, permittivity and Born charges with their ground state (12 atoms, 5×5×5 k-mesh, further k-points of its own for the field's response): 3.0 min on 4 vCPUs (Intel Xeon Platinum 8488C)."]}}